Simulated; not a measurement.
{"formula": "Li3Cd2IrO6", "space_group": "C2/m", "property": "relaxed structure and formation energy", "method": {"name": "r²SCAN", "program": "our DFT code", "known_error": "On oxides and halides in our tests, it missed measured formation enthalpies by 0.07 eV per atom and volumes by 1% on average. Its competing phases and elements may have used any of our builds. Put on one zero, their energies agreed within 0.13 meV per atom in nine of ten, but about one magnetic run in fifty ended in another state."}, "notes": ["A learned potential took the relaxation's first steps, and DFT finished it. No distortion of lower symmetry was looked for, except any that an order of spins or orbitals brings, so the crystal may be unstable against one.", "The values with spin–orbit coupling rest on a further run, with no atom moved and the spins started along c. All the others leave it out. In our tests on six compounds, our DFT code and VASP differed by 0.01 eV per atom on average in the coupling's effect on the formation energy.", "The hull is built from a list of measured and predicted phases of these elements, in the same method. Most of those were relaxed by a learned potential and then loosely by DFT, which in a few left the potential's cell as it was.", "In our tests the cohesive energies of 22 transition metals missed by 0.4 eV per atom on average, and a compound carries its elements' errors in proportion.", "A label such as Li1 counts that element's sites, in the structure's order.", "The formation energy is relative to bcc Li, hcp Cd, fcc Ir and O₂ molecules.", "Our list of phases has no other structure of this formula, so none was compared.", "Its two gaps alone don't show whether spin–orbit coupling has inverted the bands.", "Without a U, r²SCAN can turn an insulating oxide or halide with moments into a metal.", "The magnetic orders were compared without spin–orbit coupling, which is strong on Ir, and can change which is lowest.", "r²SCAN can give a metal moments that are too large, or that the real one lacks, and can choose the wrong order."], "caution": "Some of these results are doubtful; see the notes after them.", "values": {"formation_energy_eV_per_atom": -1.454, "energy_above_hull_meV_per_atom": 70, "cohesive_energy_eV_per_atom": 4.04, "band_gap_eV": 0.0, "states_at_fermi_level_per_eV_per_atom": 0.15, "unenhanced_sommerfeld_coefficient_mJ_per_K2_per_mol_of_atoms": 0.36, "density_g_per_cm3": 6.71, "volume_Å3_per_atom": 11.0, "magnetic_order": "antiferromagnetic", "kind_of_order_is_decided_in_this_method": false, "net_moment_μB_per_formula_unit": 0.0, "formation_energy_with_spin_orbit_eV_per_atom": -1.467, "band_gap_with_spin_orbit_eV": 0.08, "dimensions_of_bonding": 3, "is_polar": false, "nearest_neighbours_Å": {"Ir–O": 1.98, "Li–O": 2.0, "Cd–O": 2.31}, "neighbours": {"Li1": "6 O (4 at 2.19 and 2 at 2.34 Å) [LiO₆ octahedron, angles 79 to 101°]", "Li2": "6 O (2 at 2.00, 2 at 2.05 and 2 at 2.83 Å) and 1 Li at 2.59 Å [LiO₆ octahedron, uneven bonds, angles 73 to 99°; 2 more O at 3.38 Å]", "Cd": "6 O (2 at 2.31, 2 at 2.32 and 2 at 2.33 Å) [CdO₆ octahedron, angles 74 to 101°]", "Ir": "6 O at 1.98 Å [IrO₆ octahedron]", "O1": "1 Ir at 1.98 Å, 3 Li (2 at 2.00 and 1 at 2.34 Å) and 2 Cd at 2.32 Å", "O2": "1 Ir at 1.98 Å, 3 Li (1 at 2.05, 1 at 2.19 and 1 at 2.83 Å) and 2 Cd at 2.31 and 2.33 Å"}, "shortest_distances_of_other_pairs_Å": {"Li–Ir": 2.87, "Li–Cd": 3.08, "Cd–Cd": 3.15, "Cd–Ir": 3.23}, "lowest_mixture_of_other_formulas": [{"formula": "Li3IrO4", "space_group": "C2/m", "share_of_atoms": 0.667, "formation_energy_eV_per_atom": -1.658, "structure_is_from": "OQMD"}, {"formula": "CdO", "space_group": "Fm-3m", "share_of_atoms": 0.333, "formation_energy_eV_per_atom": -1.257, "structure_is_from": "the Materials Project"}], "energy_above_that_mixture_meV_per_atom": 70}, "structure": {"cell": {"a": 5.484, "b": 9.925, "c": 5.131, "beta": 109.01}, "sites": [["Li", "2a", 0, 0, 0], ["Li", "4g", 0, 0.3698, 0], ["Cd", "4h", 0, 0.1715, 0.5], ["Ir", "2d", 0, 0.5, 0.5], ["O", "4i", 0.2727, 0, 0.7319], ["O", "8j", 0.215, 0.3594, 0.7406]], "relaxed_in": "r²SCAN", "before_relaxation": {"source": "a calculated one, made by putting other elements into a structure from the Materials Project or the Crystallography Open Database and relaxing it with the learned potential PET-OMat", "space_group": "C2/m", "cell": {"a": 5.536, "b": 10.13, "c": 5.182, "beta": 108.19}, "sites": [["Li", "2a", 0, 0, 0], ["Li", "4g", 0, 0.3726, 0], ["Cd", "4h", 0, 0.172, 0.5], ["Ir", "2d", 0, 0.5, 0.5], ["O", "4i", 0.2712, 0, 0.7333], ["O", "8j", 0.2115, 0.3604, 0.7397]]}}, "notes_on_the_results": {"notes": ["The states at the Fermi level are averaged over about 0.1 eV. Its bands overlap so little that this average may be what gives it most of them, so they and the Sommerfeld coefficient are only rough.", "Through its 6 O, each Li shares edges with 6 Li, 4 Cd and 2 Ir, and corners with 4 Cd and 2 Ir. Through its 6 O, Cd shares edges with 6 Li, 3 Cd and 3 Ir, and corners with 6 Li. Through its 6 O, Ir shares edges with 6 Li and 6 Cd, and corners with 6 Li.", "The magnetic order is undecided, since the lowest states are too close to rank with confidence.", "It has no gap, as the valence and conduction bands overlap, by at least 0.11 eV.", "By the formula's charges, its Ir has four 5d electrons, and in an octahedron spin–orbit coupling usually leaves such an ion with no moment (J = 0). So the real crystal may well have no moments on Ir, and no order of them. In our tests K₂OsBr₆ and Ba₂YIrO₆ kept their moments even with the coupling, though both are really non-magnetic (Warzanowski et al., doi:10.1103/PhysRevB.108.125120, 2023; and Hammerath et al., arXiv:1707.06027, 2017)."]}, "run_times": {"relaxation_and_ground_state": ["The learned potential PET-MAD, first guess at the structure, which DFT may not use (12 atoms): 16 s on 4 vCPUs (AMD EPYC).", "Our DFT code, r²SCAN single point, 5 runs (12 atoms): from 14 s (135 k-points, light settings) to 23 s (160 k-points, spin-polarised, light settings) on 4 vCPUs (Intel Xeon), summing to 1.7 min.", "Our DFT code, r²SCAN single point, 11 runs (spin-polarised): from 6 s (24 atoms, 80 k-points, light settings) to 56 s (24 atoms, 384 k-points) on 16 vCPUs, summing to 3.7 min.", "Our DFT code, r²SCAN relaxation, 2 runs (spin-polarised): 17 s (12 atoms, 288 k-points, 7 steps) and 23 s (24 atoms, 84 k-points, 9 steps) on 16 vCPUs (AMD EPYC).", "Our DFT code, r²SCAN single point with band energies, 3 runs (24 atoms, 384 k-points, spin-polarised): from 25 s (bands at 15 k-points) to 1.8 min (bands at 286 k-points) on 16 vCPUs, summing to 3.0 min.", "Our DFT code, r²SCAN single point with density of states (24 atoms, 75 k-points, 600-point k-mesh for the density of states, spin-polarised): 59 s on 16 vCPUs (Intel Xeon).", "Our DFT code, r²SCAN+SOC single point with density of states (24 atoms, 75 k-points, 600-point k-mesh for the density of states): 6.2 min on 16 vCPUs (AMD EPYC).", "Our DFT code, r²SCAN+SOC single point with band energies, 2 runs (24 atoms, 75 k-points): 53 s (bands at 13 k-points) and 57 s (with a search for the band edges over many further k-points) on 16 vCPUs (Intel Xeon).", "Together these used 4.5 vCPU-hours."]}}